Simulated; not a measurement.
{"reaction": "Mo(CO)5(OH2) → Mo(CO)4(OH2) + CO", "what": "Loss of CO from aquapentacarbonylmolybdenum as a neutral molecule, in the gas", "ligands": {"CO": "carbonyl", "OH2": "aqua"}, "about": "Each species is calculated as one uncharged molecule in vacuum, in its lowest form found, whatever its form in a real solid, liquid or vapour. Molecules are chosen to fill series, and some have never been made.", "series": ["Loss of CO from M(CO)5(OH2) as a neutral molecule, in the gas", "Loss of CO from Mo(CO)5Z (Z neutral) as a neutral molecule, in the gas"], "method": {"program": "The DFT code, in Gaussian basis sets, with all electrons and scalar relativity (X2C).", "structures": "Shapes, conformers and spins were searched with the learned potential OrbMol-v2. The lowest few of each spin were then relaxed in PBE0-D3(BJ), which also gave the harmonic vibrations. That used x2c-TZVPPall on C and H, and the energies' basis on other atoms.", "energies": "Single points on those structures, each with a search for lower electronic states, in x2c-TZVPPall (quadruple zeta from K on) with added diffuse functions, and with no counterpoise correction. Open shells are unrestricted, and so is a singlet where that lowers it. Each species has the spin that is lowest in ωB97M-V, which is the main method. ωB97M(2) is a double hybrid. Its second-order term can fail badly for a partly filled d shell, above all in the first row.", "CCSD(T)": "On restricted Hartree–Fock orbitals, in x2c-TZVPPall, plus MP2's change on going to x2c-QZVPPall with added diffuse functions. Hf to Hg instead have cc-pwCVTZ-PP and cc-pwCVQZ-PP, with core potentials. The valence is correlated, with any shells just under it, and the rest is frozen. It isn't extrapolated to a complete basis.", "thermal_terms": "An ideal gas at 1 bar, of rigid rotors with PBE0-D3(BJ)'s unscaled harmonic vibrations. The entropy of modes under about 100 cm⁻¹ is damped by Grimme's formula. Only one conformer counts, so entropies and free energies of floppy molecules are rough. All the methods share these terms, and the spin–orbit shift.", "charges_and_bond_orders": "Intrinsic charges and spin populations come from the DFT code's own form of intrinsic atomic orbitals, and bond orders are Wiberg–Mayer indices in similar orbitals.", "spin_orbit_coupling": "Its shift is that of self-consistent two-component PBE0, in a triple-zeta basis with spin–orbit core potentials on heavy atoms. A light degenerate radical has its first-order lowering instead, and a free F, Cl or Br atom has its hydride's shift plus that lowering (an atom's from the DFT code's built-in PBE atom)."}, "check_against_measurements": "On 25 measured binding enthalpies of neutral ligands (mostly CO on transition metals, and amines and ethers on group 13), ωB97M-V is off by a mean of 13 kJ/mol (12%), and misses the marks that were set beforehand. Its changes between like molecules are 52% off, and 23 of the 27 clear ones have the right sign. The other methods' mean errors are PBE0-D3(BJ) 14% (a miss), r²SCAN-D4 17% (a miss), ωB97M(2) 27% (a miss), CCSD(T) 9.9% on 18. CCSD(T)'s leaves out 2 cases with a free Cu atom or opposed spins, withheld by a rule made after this check showed that such values can be far off.", "check_of_the_search": "Of 139 random reactions that were searched again, with 2.5 times the effort and other random starts, 0 of 263 species and 2 of 32 saddles came out over 4 kJ/mol lower. The largest fall in a barrier was 41 kJ/mol (13%). The reaction enthalpies moved by a mean of 0.1 kJ/mol (0.04%). That leaves out 1 whose repeat hadn't ended.", "products_less_reactants": {"enthalpy_at_298_K_kJ_per_mol": {"ωB97M-V": 131.4, "PBE0-D3(BJ)": 148.6, "r²SCAN-D4": 152.6, "ωB97M(2)": 141.3, "CCSD(T)": 133.3}, "agreement": "The 5 values agree on its sign. They span 21 kJ/mol, or 16% of ωB97M-V's.", "its_parts_kJ_per_mol": {"ωB97M-V electronic energy": 137.1, "spin–orbit shift": -0.1, "PBE0-D3(BJ) zero-point energy": -6.7, "heating to 298 K": 1.0}, "PBE0-D3(BJ)_entropy_at_298_K_J_per_mol_K": 140, "ωB97M-V_Gibbs_energy_at_1_bar_kJ_per_mol": {"298 K": 90, "500 K": 59, "700 K": 29}, "D3(BJ)_dispersion's_part_of_PBE0's_value_kJ_per_mol": 9.9}, "the_broken_bond_in_PBE0-D3(BJ)": {"ligand": "CO", "distances_Å": {"Mo–C": 2.048}, "bond_order": 0.81, "relaxed_force_constant_N_per_m": 192, "ligand's_intrinsic_charge_e": -0.06, "ligand's_Bader_charge_e": -0.24, "electronic_energy_to_part_the_unrelaxed_fragments_kJ_per_mol": 182, "their_relaxation_afterwards_kJ_per_mol": {"the rest": -26, "the ligand": -1}}, "ceilings_on_the_rate": {"method": "A rough ceiling, as no path was searched: the equilibrium constant, times the rate at which the two products would rejoin if every collision of hard spheres 5 Å across did so, and at most kT/h. A barrier to rejoining, a change of spin or the need to line up makes the real rate lower, perhaps by powers of ten. It's the forward rate alone, in the high-pressure limit, so a small molecule at a reactor's pressure can be far slower, and a surface far faster. The rates aren't checked against measurements, and an error of 10 kJ/mol changes one 8-fold at 300 °C. The methods share their entropies, whose error can be tenfold too, and isn't in the spread.", "200 °C": {"log10_of_the_rate_per_s": {"ωB97M-V": 2.9, "PBE0-D3(BJ)": 1.0, "r²SCAN-D4": 0.6, "ωB97M(2)": 1.8, "CCSD(T)": 2.7}, "spread_across_methods_in_powers_of_ten": 2.3, "in_ωB97M-V": {"set_by": "the products' parting", "ΔH_kJ_per_mol": 130, "log10_of_the_prefactor_of_exp(−ΔH/RT)_per_s": 17.2}}, "300 °C": {"log10_of_the_rate_per_s": {"ωB97M-V": 5.5, "PBE0-D3(BJ)": 3.9, "r²SCAN-D4": 3.5, "ωB97M(2)": 4.6, "CCSD(T)": 5.3}, "spread_across_methods_in_powers_of_ten": 1.9, "in_ωB97M-V": {"set_by": "the products' parting", "ΔH_kJ_per_mol": 129, "log10_of_the_prefactor_of_exp(−ΔH/RT)_per_s": 17.2}}, "400 °C": {"log10_of_the_rate_per_s": {"ωB97M-V": 7.2, "PBE0-D3(BJ)": 5.9, "r²SCAN-D4": 5.6, "ωB97M(2)": 6.5, "CCSD(T)": 7.1}, "spread_across_methods_in_powers_of_ten": 1.6, "in_ωB97M-V": {"set_by": "the products' parting", "ΔH_kJ_per_mol": 128, "log10_of_the_prefactor_of_exp(−ΔH/RT)_per_s": 17.2}}}, "species": [{"species": "Mo(CO)5(OH2)", "name": "aquapentacarbonylmolybdenum", "formula": "C5H2MoO6", "spin": "singlet", "spins_tried": ["singlet", "triplet", "quintet"], "starts_relaxed": {"by the learned potential": 34, "by DFT, until clearly higher": 3}, "in_PBE0-D3(BJ)": {"bonds_to_the_centre": [{"ligand": "CO", "count": 1, "distances_Å": {"Mo–C": 1.949}, "bond_order": 1.13, "relaxed_force_constant_N_per_m": 312, "ligand's_intrinsic_charge_e": -0.08}, {"ligand": "CO", "count": 2, "distances_Å": {"Mo–C": 2.048}, "bond_order": 0.81, "relaxed_force_constant_N_per_m": 192, "ligand's_intrinsic_charge_e": -0.06}, {"ligand": "CO", "count": 2, "distances_Å": {"Mo–C": 2.037}, "bond_order": 0.84, "relaxed_force_constant_N_per_m": 204, "ligand's_intrinsic_charge_e": -0.08}, {"ligand": "OH2", "count": 1, "distances_Å": {"Mo–O": 2.359}, "bond_order": 0.19, "relaxed_force_constant_N_per_m": 72, "ligand's_intrinsic_charge_e": 0.12}], "angles_degrees": {"C–Mo–C": [88, 90, 175, 176], "C–Mo–O": [91, 93, 179]}, "centre's_charge_e": {"intrinsic": 0.25, "Bader": 1.34}, "dipole_moment_D": 5.75, "highest_filled_level_eV": -6.41, "orbital_gap_eV": 4.09, "zero_point_energy_kJ_per_mol": 174.3, "entropy_at_298_K_J_per_mol_K": 513, "strongest_harmonic_infrared_bands_[cm⁻¹,km/mol]": [[382, 161], [408, 136], [2038, 978], [2060, 4581], [3952, 112]], "atoms_Å": "Mo 0.000 0.000 0.000; C -0.809 0.949 -1.497; O -1.284 1.506 -2.381; C -0.182 1.716 1.103; O -0.313 2.704 1.654; C -1.885 -0.554 0.567; O -2.963 -0.823 0.821; C 1.810 0.633 -0.691; O 2.786 1.019 -1.137; C 0.125 -1.633 -1.210; O 0.167 -2.506 -1.944; O 0.952 -1.126 1.842; H 0.751 -2.063 1.881; H 1.906 -1.053 1.906"}}, {"species": "Mo(CO)4(OH2)", "name": "aquatetracarbonylmolybdenum", "formula": "C4H2MoO5", "spin": "singlet", "spins_tried": ["singlet", "triplet", "quintet"], "starts_relaxed": {"by the learned potential": 38, "by DFT, until clearly higher": 7}, "in_PBE0-D3(BJ)": {"bonds_to_the_centre": [{"ligand": "CO", "count": 1, "distances_Å": {"Mo–C": 1.936}, "bond_order": 1.18, "relaxed_force_constant_N_per_m": 318, "ligand's_intrinsic_charge_e": -0.1}, {"ligand": "CO", "count": 1, "distances_Å": {"Mo–C": 1.907}, "bond_order": 1.31, "relaxed_force_constant_N_per_m": 353, "ligand's_intrinsic_charge_e": -0.1}, {"ligand": "CO", "count": 2, "distances_Å": {"Mo–C": 2.03}, "bond_order": 0.88, "relaxed_force_constant_N_per_m": 205, "ligand's_intrinsic_charge_e": -0.11}, {"ligand": "OH2", "count": 1, "distances_Å": {"Mo–O": 2.286}, "bond_order": 0.22, "relaxed_force_constant_N_per_m": 81, "ligand's_intrinsic_charge_e": 0.13}], "angles_degrees": {"C–Mo–C": [86, 87, 170], "C–Mo–O": [95, 112, 162]}, "centre's_charge_e": {"intrinsic": 0.28, "Bader": 1.26}, "dipole_moment_D": 7.54, "highest_filled_level_eV": -6.14, "orbital_gap_eV": 3.88, "zero_point_energy_kJ_per_mol": 154.3, "entropy_at_298_K_J_per_mol_K": 456, "strongest_harmonic_infrared_bands_[cm⁻¹,km/mol]": [[351, 171], [1998, 1265], [2037, 3120], [2145, 111], [3948, 137]], "atoms_Å": "Mo 0.000 0.000 0.000; C -0.706 1.803 -0.044; O -1.126 2.873 -0.068; C 0.518 0.306 -1.810; O 0.832 0.486 -2.905; C -1.798 -0.582 -0.742; O -2.799 -0.797 -1.250; C 1.771 0.846 0.520; O 2.741 1.420 0.709; O 0.585 -2.092 0.713; H 0.156 -2.847 0.307; H 1.518 -2.302 0.788"}}, {"species": "CO", "name": "carbon monoxide", "formula": "CO", "smiles": "[C-]#[O+]", "spin": "singlet"}], "run_times": ["search over shapes, conformers and spins, with the learned potential OrbMol-v2, 3 runs (2 to 14 atoms): 11 to 94 s each on 4 vCPUs (AMD EPYC, Intel Xeon).", "PBE0-D3(BJ) relaxations and vibrations, in the DFT code, 2 runs (12 to 14 atoms): 1,331 to 1,533 s each on 8 vCPUs (AMD EPYC, Intel Xeon).", "single points in four functionals, with PBE0's charges and bond orders, in the DFT code, 2 runs (12 to 14 atoms): 145 to 191 s each on 8 vCPUs (AMD EPYC).", "PBE0-D3(BJ) relaxations and vibrations, in the DFT code (2 atoms): 6 s on 4 vCPUs (AMD EPYC).", "single points in four functionals, with PBE0's charges and bond orders, in the DFT code (2 atoms): 9 s on 4 vCPUs (AMD EPYC).", "PBE0 single points without and with spin–orbit coupling, in the DFT code (14 atoms): 13 s on 8 vCPUs (AMD EPYC).", "CCSD(T) in a triple-zeta basis, and MP2 in a quadruple-zeta one, in the DFT code, 2 runs (12 to 14 atoms): 347 to 613 s each on 16 vCPUs (AMD EPYC).", "PBE0 single points without and with spin–orbit coupling, in the DFT code, 2 runs (2 to 12 atoms): 3 to 18 s each on 4 vCPUs (AMD EPYC).", "CCSD(T) in a triple-zeta basis, and MP2 in a quadruple-zeta one, in the DFT code (2 atoms): 3 s on 4 vCPUs (AMD EPYC).", "PBE0-D3(BJ) single points of the two unrelaxed fragments, in the DFT code (12 atoms): 30 s on 4 vCPUs (AMD EPYC)."]}